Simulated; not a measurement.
{"formula": "CaIrAl4", "space_group": "Pmma", "property": "Mössbauer parameters", "of": {"nucleus": "193Ir"}, "method": {"name": "r²SCAN", "program": "dft", "known_error": "These runs use's own PAW data, which differ from the ground state's."}, "notes": ["Spin–orbit coupling is left out, which can move the gradients at and beside Ir. In our tests it moved some heavy elements' by next to nothing, and Bi's in Bi₂Se₃ by over half."], "values": {"sites": {"Ir": {"isomer_shift_mm_per_s": 0.87, "quadrupole_splitting_mm_per_s": -1.09, "Vzz_1e21_V_per_m2": -6.72, "asymmetry": 0.58, "Vzz_axis": "along b"}}}, "structure": {"cell": {"a": 7.913, "b": 4.061, "c": 6.953}, "sites": [["Ca", "2e", 0.25, 0, 0.3853], ["Ir", "2e", 0.25, 0, 0.8103], ["Al", "2a", 0, 0, 0], ["Al", "2f", 0.25, 0.5, 0.0473], ["Al", "4j", 0.0664, 0.5, 0.6987]], "relaxed_in": "r²SCAN", "starting_structure": "a calculated one from the Open Quantum Materials Database"}, "ground_state": {"method": "r²SCAN", "program": "dft", "energy_above_hull_meV_per_atom": 39, "magnetic_order": "none"}, "notes_on_the_results": {"notes": ["The parameters are for atoms at rest. Velocities are for the γ ray of 73 keV. The splitting has the sign of eQVzz, for the ground level's tabulated quadrupole moment Q of +751 mb (Stone, IAEA, INDC(NDS)-0833, 2021).", "By Löwdin's projections in the DFT code, Ir's d orbitals hold 8.23 electrons, and dxy + dx²−y² − (dxz + dyz)/2 − dz² is +0.02, with z along the axis of Vzz. These counts move charge from anions to cations, so they compare only between sites with like neighbours, and to about 0.03 electron. A positive imbalance makes Vzz more positive, but uneven p orbitals, which aren't counted, often outweigh it.", "The isomer shift is against Ir metal, from the density at the nucleus by a straight line that is fitted to the measured shifts of 7 sites. So few sites make the known error itself unsure, and five of them are complex ions, which we calculated in salts of our own choice."]}, "run_times": {"this_property": ["r²SCAN single point with electric field gradients (12 atoms, 840 k-points): 72 s on 4 vCPUs (Intel Xeon).", "r²SCAN single point with electric field gradients on a coarser k-mesh as a check (12 atoms, 400 k-points): 22 s on 4 vCPUs (Intel Xeon).", "r²SCAN single point (12 atoms, 400 k-points): 8 s on 16 vCPUs (AMD EPYC).", "Together these used 8.4 vCPU-minutes."]}}